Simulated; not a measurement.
{"formula": "La2CoZnC", "space_group": "P4/mmm", "property": "plasma frequency and Fermi velocity", "method": {"name": "r²SCAN", "program": "The DFT code and BoltzTraP2 26.3.1", "known_error": "In our tests on 28 metals, its plasma frequencies missed the measured ones by 13% in the median and were mostly too high, most of all in the magnets Fe and FeSn, at 1.7 and 2.6 times the measured."}, "notes": ["BoltzTraP2 interpolated the bands from 1519 irreducible k-points. The sums over the Fermi surface are at 300 K, without spin–orbit coupling. The plasma frequency is Drude's, unscreened. All electrons are taken to have one mean free path λ, which isn't calculated. Correlations that make electrons heavier are left out.", "These are the figures of the magnetic order that is given, and can change much with that order.", "The remaining notes are on the crystal's structure and ground state.", "r²SCAN puts the magnetic metals Cr, Fe and Co too low in energy beside many of their compounds, so one that has been made can seem unstable, most of all where that element is among its competing phases.", "r²SCAN can give a metal moments that are too large, or that the real one lacks, and can choose the wrong order."], "structure": {"cell": {"a": 5.39, "c": 3.647}, "sites": [["La", "2e", 0, 0.5, 0.5], ["Co", "1a", 0, 0, 0], ["Zn", "1c", 0.5, 0.5, 0], ["C", "1b", 0, 0, 0.5]], "relaxed_in": "r²SCAN", "starting_structure": "a calculated one from the Alexandria database"}, "values": {"plasma_frequency_eV": 2.65, "rms_fermi_velocity_1e5_m_per_s": 3.03, "resistivity_times_mean_free_path_1e-16_ohm_m2": 23.5, "lowest_plasma_frequency_eV": 2.62, "highest_plasma_frequency_eV": 2.7, "resistivity_times_mean_free_path_along_best_axis_1e-16_ohm_m2": 20.6, "resistivity_times_mean_free_path_along_worst_axis_1e-16_ohm_m2": 25.3}, "ground_state": {"method": "r²SCAN", "program": "dft", "energy_above_hull_meV_per_atom": 19, "magnetic_order": "antiferromagnetic"}, "notes_on_the_results": {"notes": ["The plasma frequency is 2.62 eV in the ab plane and 2.70 along c, with a root mean square of 2.65. On their own k-mesh, these sums have 0.62 states per eV and atom at the Fermi level.", "The resistivity times λ is 25.3 × 10⁻¹⁶ Ω m² in the ab plane and 20.6 along c, with a harmonic mean of 23.5."]}, "run_times": {"this_property": ["r²SCAN single point with band energies, 13 runs (20 atoms, 256 k-points, spin-polarised): from 63 s (bands at 42 k-points) to 4.2 min (bands at 379 k-points) on 16 vCPUs (AMD EPYC), summing to 38 min.", "BoltzTraP2, band interpolation and Boltzmann transport, 5 runs (20 atoms, 20 bands): from 4 s (42 irreducible k-points) to 16 s (1,519 irreducible k-points) on 4 vCPUs (AMD EPYC), summing to 33 s.", "Together these used 10 vCPU-hours."]}}